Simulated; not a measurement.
{"formula": "Cs3Y(PO4)2", "space_group": "P2_1", "property": "point defect", "of": {"defect": "Tm on Y's site", "site": ["Y", "2a", 0.1587, 0.1453, 0.6628]}, "method": {"name": "r²SCAN supercell at one k-point, searched from several starting structures in PBEsol, corrected for its size, and set against HSE06's band edges, with the 4f electrons of Tm held in the core, as many as Tm³⁺ has", "program": "VASP 6.6.1, with our DFT code for the band edges and the permittivity, and pydefect 0.10.1 for the correction", "known_error": "This sort of defect wasn't checked systematically, but donors' levels deeper than 0.1 eV were 0.4 eV from measured ones on average, and anion vacancies' 0.6 eV; any level at which the 4f shell of Tm gains or loses an electron is missing, and so is any charge that needs one; formation energies were 0.5 eV off for Schottky and Frenkel pairs, nearly all in halides, and a like calculation of neutral oxygen vacancies was 0.8 eV off."}, "notes": ["The 4f electrons of Tm are held in the core, so any band edge, level or trapping that they would bring is left out.", "An electron that might trap itself beside it wasn't sought. Only the nearest neighbours are listed, so longer bonds may be left out. HSE06 often makes so wide a gap too narrow, by a few tenths of an eV or, in the widest, by over 2 eV, so levels may lie further from one edge or both than is given, and one just inside the true gap may be missed. The edges' error also passes into the formation energies of charged states, and of those with a shallow or localised carrier.", "The remaining notes are on the crystal's structure and ground state.", "The gap in r²SCAN is typically 20 to 30% too narrow, by our tests."], "caution": "Some of these results are doubtful; see the notes after them.", "values": {"host_band_gap_eV": 6.26, "stable_charges": [0], "transition_levels": [], "formation_energy_with_fermi_level_at_valence_band_top_eV": {"0": -0.01}, "formation_energy_with_fermi_level_in_mid_gap_eV": -0.01, "growth_for_these_energies": {"favours_the_defect": "most", "chemical_potentials_from_elements_at_0_K_eV": {"Tm": -4.06, "Y": -3.84}, "in_equilibrium_with": ["solid Cs₃Tm(PO₄)₂ (structure by analogy)"]}}, "structure": {"cell": {"a": 10.253, "b": 10.378, "c": 10.591, "beta": 107.64}, "sites": [["Cs", "2a", 0.0099, 0, 0.2952], ["Cs", "2a", 0.0315, 0.35, 0.1659], ["Cs", "2a", 0.2728, 0.0624, 0.0662], ["Cs", "2a", 0.2811, 0.4776, 0.5184], ["Cs", "2a", 0.332, 0.5965, 0.9572], ["Cs", "2a", 0.4768, 0.8974, 0.7207], ["Y", "2a", 0.1587, 0.1453, 0.6628], ["Y", "2a", 0.3428, 0.79, 0.3361], ["P", "2a", 0.0978, 0.6704, 0.1491], ["P", "2a", 0.1334, 0.7984, 0.5762], ["P", "2a", 0.3627, 0.1351, 0.4261], ["P", "2a", 0.3991, 0.2735, 0.8464], ["O", "2a", 0.0119, 0.2486, 0.4992], ["O", "2a", 0.0228, 0.1529, 0.7928], ["O", "2a", 0.0565, 0.616, 0.0089], ["O", "2a", 0.1149, 0.9369, 0.6248], ["O", "2a", 0.1422, 0.8146, 0.1547], ["O", "2a", 0.201, 0.7119, 0.6939], ["O", "2a", 0.2185, 0.8039, 0.4783], ["O", "2a", 0.2282, 0.6024, 0.2411], ["O", "2a", 0.2672, 0.3391, 0.7559], ["O", "2a", 0.2795, 0.1238, 0.5238], ["O", "2a", 0.2908, 0.2207, 0.3088], ["O", "2a", 0.3634, 0.1266, 0.8314], ["O", "2a", 0.3854, 0.9982, 0.3764], ["O", "2a", 0.434, 0.3152, 0.9904], ["O", "2a", 0.4785, 0.8002, 0.2072], ["O", "2a", 0.4942, 0.6908, 0.4988]], "relaxed_in": "r²SCAN", "starting_structure": "a measured one from the Crystallography Open Database"}, "ground_state": {"method": "r²SCAN", "program": "our DFT code", "energy_above_hull_meV_per_atom": 0, "magnetic_order": "none"}, "notes_on_the_results": {"notes": ["Charges from +2 to −2 were calculated, in a supercell of 56 atoms whose images lie 10.3 Å apart. There, at one mean-value k-point, away from Γ, VASP relaxed 16 defect structures with PBEsol, and then, with r²SCAN, the best at each charge that the defect held. A relaxation stops, often at its first step in the second functional, once it is predicted to gain under 4 meV more in the first or 8 meV in the second, and that gain is counted. One that runs out of steps may have up to 50 meV left. The size correction (after Kumagai and Oba) uses a static permittivity of 7.4 to 8.8 by axis. Of two sites it is on the one that is lowest at a charge of 0, by 0.02 eV in PBEsol. Its other charges were started only there, and on another site its levels may differ.", "Aligned by the mean electrostatic potential, HSE06's valence-band top lies 0.81 eV below r²SCAN's, and its conduction-band bottom 0.16 eV above r²SCAN's, whose gap is 5.28 eV with the supercell's settings. Unless it is said below, a deep level stays put while those edges move, so its depth changes by that edge's shift.", "At a charge of 0, it has 6 O at 2.16 to 2.33 Å, where Y had 6 O at 2.20 to 2.37 Å. At a charge of +1 the defect has the localised hole. It is shared by two O, which close from 2.56 to 2.36 Å and hold 62% and 27% of its orbital.", "The following capture's numbers are only for information, and aren't settled, since the energy of one of its two charges isn't. At a charge of +1 the defect can capture an electron from the conduction-band bottom, which frees 5.23 eV. The atoms then move, by 5.0 amu^½ Å in mass-weighted distance, and give 1.32 eV to phonons, so the emission peaks at 3.91 eV. Of that relaxation, 0.45 eV is the correction for the cell's size, mostly for the ions' polarisation beyond it. The motion and its forces are only those within the cell. By the forces that set off that motion, the phonons' mean energy is 71 meV, and so the Huang–Rhys factor is 19. That makes the band 0.72 eV wide at half its height in the cold, and 0.77 eV at 300 K. The two states' parabolas cross 2.9 eV up, which is the classical barrier to capture without light. Any error in HSE06's gap passes into these energies.", "A hole traps itself beside it by 1.02 eV, and in the perfect crystal by 1.05 eV, so the defect hardly binds it, and the energy and levels at a charge of +1 aren't counted.", "These numbers aren't settled, and are only for information. With the Fermi level at the valence-band top, the formation energy came out at −1.03 eV at a charge of +1. A localised carrier's energy is from an orbital of the distorted cell without it, and moves with its band edge from r²SCAN to HSE06. Counted from the valence-band top, the runs put the level (+1/0) at 1.02 eV.", "O₂ is taken as no richer than at 1000 K and 1 bar, and all else is at 0 K. When neutral it costs about nothing, so it mixes freely with the host."]}, "run_times": {"this_property": ["Our DFT code, r²SCAN single point (56 atoms, 12 k-points): 16 s on 16 vCPUs (AMD EPYC).", "Our DFT code, HSE06 single point with band energies (56 atoms, 6 k-points, bands at 1 k-point): 6.7 min on 32 vCPUs (Intel Xeon).", "Our DFT code, r²SCAN single point with band energies (56 atoms, 3×3×3 k-mesh, bands at 4 k-points): 20 s on 16 vCPUs (AMD EPYC).", "Our DFT code, r²SCAN DFPT Γ-point phonons, permittivity and Born charges with their ground state (56 atoms, 12 k-points, further k-points of its own for the field's response): 5.5 min on 16 vCPUs (AMD EPYC).", "pydefect, finite-size charge corrections, 19 runs: 2 to 5 s each on 4 vCPUs, summing to 53 s.", "Its runs, timed or not, include those on the perfect crystal, and any on an element, but not those behind its hull of competing phases."]}}